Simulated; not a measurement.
{"formula": "Ba3Au4Ga2", "space_group": "C2/m", "property": "Mössbauer parameters", "of": {"nucleus": "197Au"}, "method": {"name": "r²SCAN", "program": "dft", "known_error": "Those of linear gold(I) were 11 to 38% too small, and those of square-planar gold(III) up to 1.9 mm/s off, most of all where the measured one is near zero."}, "notes": ["Spin–orbit coupling is left out, which can move the gradients at and beside Au. In our tests it moved some heavy elements' by next to nothing, and Bi's in Bi₂Se₃ by over half.", "The line was fitted to shifts from −1.47 to +2.45 mm/s, so one outside that range may be further off."], "structure": {"cell": {"a": 12.263, "b": 4.646, "c": 9.192, "beta": 103.12}, "sites": [["Ba", "2a", 0, 0, 0], ["Ba", "4i", 0.3363, 0, 0.3256], ["Au", "4i", 0.0638, 0, 0.3845], ["Au", "4i", 0.2865, 0, 0.9308], ["Ga", "4i", 0.3867, 0, 0.7097]], "relaxed_in": "r²SCAN", "starting_structure": "a calculated one from the Alexandria database"}, "values": {"sites": {"Au1": {"isomer_shift_mm_per_s": null, "quadrupole_splitting_mm_per_s": 3.49, "Vzz_1e21_V_per_m2": 31.0, "asymmetry": 0.62, "Vzz_axis": "at 87° to its shortest bond (to Ga)"}, "Au2": {"isomer_shift_mm_per_s": null, "quadrupole_splitting_mm_per_s": 3.5, "Vzz_1e21_V_per_m2": 31.9, "asymmetry": 0.45, "Vzz_axis": "at 88° to its shortest bond (to Ga)"}}}, "ground_state": {"method": "r²SCAN", "program": "dft", "energy_above_hull_meV_per_atom": 51, "magnetic_order": "none"}, "notes_on_the_results": {"notes": ["The parameters are for atoms at rest. Velocities are for the γ ray of 77.3 keV. The splitting has the sign of eQVzz, for the ground level's tabulated quadrupole moment Q of +547 mb (Stone, IAEA, INDC(NDS)-0833, 2021). A site's number counts its element's sites in the structure's order.", "At Au1 the isomer shift comes out as +5.28 mm/s.", "At Au2 the isomer shift comes out as +5.61 mm/s.", "By Löwdin's projections in the DFT code, Au1's d orbitals hold 9.65 electrons, and dxy + dx²−y² − (dxz + dyz)/2 − dz² is −0.04, with z along the axis of Vzz; Au2's d orbitals hold 9.69 electrons, and dxy + dx²−y² − (dxz + dyz)/2 − dz² is −0.02, with z along the axis of Vzz. These counts move charge from anions to cations, so they compare only between sites with like neighbours, and to about 0.03 electron. A positive imbalance makes Vzz more positive, but uneven p orbitals, which aren't counted, often outweigh it.", "The isomer shift is against a source in Pt, from the density at the nucleus by a straight line that is fitted to the measured shifts of 12 sites. It misses those by nearly a fifth of their range, so the shift isn't given as a value."]}, "run_times": {"this_property": ["r²SCAN single point with electric field gradients (9 atoms, 1,620 k-points): 51 s on 16 vCPUs (Intel Xeon).", "r²SCAN single point with electric field gradients on a coarser k-mesh as a check (9 atoms, 768 k-points): 2.7 min on 4 vCPUs (Intel Xeon).", "r²SCAN single point (9 atoms, 384 k-points): 16 s on 16 vCPUs (AMD EPYC).", "Together these used 29 vCPU-minutes."]}}